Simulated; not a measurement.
{"step": "CH2CH* → CH2* + CH*", "face": "NbSi₂(10-12)", "about": "Part of a network of reactions for the thermal atomic layer deposition of NbSi2 on itself. The slab was cut from the crystal at rev-vdW-DF2's lattice (a = 4.810, c = 6.607 Å), and is 7.6 Å thick, with its lowest 52% of atoms held and Si outermost. In rev-vdW-DF2 it had the lowest surface energy, by only 1 to 3%, of 24 endings of 6 low-index faces that aren't polar, each in its smallest cell, at chemical potentials midway between those of the film's equilibria with its two neighbouring solids. In rev-vdW-DF2's tests of this slab with Cl, CO and an adatom, a finer k-mesh than the energies' moved an energy of adsorption by up to 0.006 eV (0.5%), a wider cell (where the site was the same) by 0.01 eV (1.0%), and more held layers by 0.03 eV (2.5%), where the percentages are of those energies' mean size.", "method": "Plane-wave PAW DFT in our DFT code. rev-vdW-DF2 made the structures and vibrations, from starts that learned potentials proposed, and r²SCAN+rVV10, optB88-vdW and RPBE are single points on those structures. optB88-vdW is close kin to rev-vdW-DF2, so their agreement shows little, and RPBE has no dispersion, so it binds large fragments too weakly. A star marks what is adsorbed. Each fragment is alone in its cell on a clean face, where a film that grows is crowded and rough. Energies are electronic, with no zero-point energy unless they say so. The slab is Nb27Si60, with its lowest 45 atoms held, in a cell of 1.53 nm² by 22.5 Å, with a dipole correction. Its k-mesh is 2×2 shifted for structures and 3×3 shifted for energies, which are extrapolated from a Gaussian smearing of 0.2 eV. Each energy had a search for lower electronic states. rev-vdW-DF2's also tested for a magnet, and the other methods have spin only where it found one. Wavenumbers are with the slab held still, so by the reduced mass the stretch of a bond to one of its atoms is too low, by up to about half where that atom is much the lighter. Reactants and products are each at their lowest found, and apart, from runs that aren't among those timed here. Atoms count as bonded within 1.22 times the sum of their covalent radii plus 0.1 Å, and hollows of different stacking aren't told apart.", "search": "The learned potential PET-MAD began 18 scans and 40 guesses with the bonds half made, and refined the lowest, which it also tried at 24 other places. Another learned potential climbed from 32 copies of the lowest tops. A second search began from a low pose of CH2CH* that DFT had relaxed, and DFT also tried pulling that apart. DFT tried 4 of the lowest paths, and a lower one may exist. Moves between sites and conformers are taken to be faster than the step. One calculator jumped between all these structures, which is the likely cause of any warning on its trajectory's energy.", "known_errors": ["Against 15 barriers of small molecules on Ru, Rh, Ir and NiAl, derived from measurements (three are those of functionals that match molecular beams, one of them RPBE), the mean absolute error was 0.41 eV (46% of the mean size) in rev-vdW-DF2, 0.50 (55%) in r²SCAN+rVV10, 0.35 (39%) in optB88-vdW and 0.16 (18%) in RPBE. On average rev-vdW-DF2 put the 7 from the gas 0.56 eV (77%) too low, the 5 splittings on the surface 0.29 eV (31%) too low and the 3 recombinations 0.28 eV (22%) too high. In rev-vdW-DF2, 29 differences between them of over 0.2 eV (0.87 on average) were 58% off, and 86% had the right sign. So rev-vdW-DF2 missed our pass mark (0.2 eV and 25%, with differences under 50% off and 85% right in sign). RPBE met it. Trends between faces are barely tested. No measured case had a halogen, a precursor or a large ligand, or was on Mo or a silicide.", "A random 162 steps were searched again on PET-MAD alone, about three times as hard and from another seed. In rev-vdW-DF2 its top was over 0.1 eV lower (about 14% of a typical barrier) in 24, and that much higher in 11. Only 10 of the lower ones were converged saddles that lead to the products, and those were at most 0.5 eV lower.", "As a test of the program alone, VASP made r²SCAN+rVV10 single points on the same structures for 1099 steps of smaller fragments without spin. Its barriers differed from our DFT code's by a mean 0.004 eV (0.6% of their mean size), and by at most 0.03."], "outcome": "The top is a saddle that was converged on DFT's forces, with a negative curvature along its mode. DFT relaxations from its two sides gave the structures before and after it. Those could stop at 0.05 eV/Å, so either may be a shelf and no true minimum.", "top_above_the_reactants_eV": {"rev-vdW-DF2": 0.77, "r²SCAN+rVV10": 0.93, "optB88-vdW": 0.77, "RPBE": 0.9, "range": "0.16 eV, 19% of their mean size (0.16 eV without RPBE)"}, "reaction_energy_eV": {"rev-vdW-DF2": -0.3, "r²SCAN+rVV10": -0.33, "optB88-vdW": -0.35, "RPBE": -0.14, "range": "0.21 eV, 75% of their mean size (0.05 eV without RPBE)", "signs": "agree"}, "rates": {"about": "By transition-state theory, at kT/h over the highest in free energy of the top and the two sides, with no tunnelling, diffusion or count of equivalent paths. Where two fragments meet, a constant is per site, and is to be multiplied by both coverages. The adsorbate's atoms vibrate harmonically on a rigid slab, with imaginary modes and those under 50 cm⁻¹ raised to that, which understates the entropy of what is loosely bound.", "°C": [200, 300, 400], "forward": {"rev-vdW-DF2_zero_point_change_to_the_top_eV": -0.08, "rev-vdW-DF2_prefactor_over_the_top_at_300_°C_per_s": "6.0e+12", "log10_rate_constant_per_s": {"rev-vdW-DF2": [5.4, 6.7, 7.7], "r²SCAN+rVV10": [3.7, 5.3, 6.5], "optB88-vdW": [5.4, 6.7, 7.7], "RPBE": [4.0, 5.6, 6.7], "range": [1.7, 1.4, 1.2], "range_without_RPBE": [1.7, 1.4, 1.2]}}, "backward": {"rev-vdW-DF2_zero_point_change_to_the_top_eV": -0.01, "rev-vdW-DF2_prefactor_over_the_top_at_300_°C_per_s": "1.1e+13", "log10_rate_constant_per_s": {"rev-vdW-DF2": [1.7, 3.7, 5.1], "r²SCAN+rVV10": [-0.4, 2.0, 3.7], "optB88-vdW": [1.1, 3.2, 4.7], "RPBE": [2.1, 4.0, 5.4], "range": [2.5, 2.0, 1.7], "range_without_RPBE": [2.1, 1.7, 1.4]}}}, "in_rev-vdW-DF2": {"apart": {"CH2CH*": "C to 1 Nb and 1 Si (×2)", "CH2*": "C to 1 Nb and 2 Si; H to 1 Nb", "CH*": "C to 1 Nb and 2 Si"}, "along_the_path": {"before": {"eV_against_the_top_on_the_structures_mesh": -0.27, "parting_C1–C3_Å": 1.56, "bonded": "C to 2 Nb and 1 Si; C to 1 Nb and 1 Si"}, "top": {"eV_against_the_top_on_the_structures_mesh": 0.0, "parting_C1–C3_Å": 2.01, "bonded": "C to 2 Nb and 1 Si; C to 1 Nb and 1 Si"}, "after": {"eV_against_the_top_on_the_structures_mesh": -0.36, "parting_C1–C3_Å": 2.74, "bonded": "C to 2 Nb and 1 Si; C to 1 Nb and 1 Si"}}, "at_the_top": {"bonds_to_the_slab_Å": {"C1–Si(s)": [1.91], "C1–Nb(s)": [2.25, 2.27], "C3–Si(s)": [1.92], "C3–Nb(s)": [2.33]}, "own_bonds_Å": {"C1–H2": 1.1, "C3–H4": 1.1, "C3–H5": 1.1}, "bader_charge_e": -1.87, "bader_charges_e": {"C1": -1.21, "H2": 0.07, "C3": -0.85, "H4": 0.06, "H5": 0.07}, "work_function_eV": {"clean": 4.98, "with_it": 4.62}, "d_band_centre_of_the_bonded_atoms_when_clean_eV": 0.62, "largest_move_of_a_slab_atom_Å": 0.16, "wavenumbers_cm-1": "341i 253 319 383 456 522 579 623 851 949 999 1298 2978 3024 3055", "structure_Å": "C1 0.00 0.00 0.67; H2 -0.17 0.37 1.69; C3 -0.76 -1.79 1.20; H4 -0.13 -2.23 1.98; H5 -1.57 -1.20 1.66; Nb(s) -0.80 1.16 -1.10; Nb(s) 0.57 -1.68 -0.71; Si(s) 1.65 0.77 0.10; Si(s) -1.75 -2.92 0.01"}}, "run_times": ["a search for a fragment's poses with the learned potential PET-MAD (92 atoms): 161 s on 16 vCPUs (AMD EPYC).", "a search for a step's saddles with the learned potential PET-MAD, 2 runs (92 atoms): 456 to 1,261 s each on 16 vCPUs (AMD EPYC).", "rev-vdW-DF2 search for a saddle and its ends in our DFT code, with the learned potential PET-MAD choosing the steps, 4 runs (92 atoms): 373 to 1,737 s each on 16 vCPUs (AMD EPYC, Intel Xeon).", "rev-vdW-DF2 relaxation of a slab in our DFT code (87 atoms): 33 s on 16 vCPUs (AMD EPYC).", "rev-vdW-DF2 single point on a slab in our DFT code, with a search for lower electronic states, 3 runs (87 to 92 atoms): 16 to 192 s each on 16 vCPUs (AMD EPYC).", "r²SCAN+rVV10 single point on a slab in our DFT code, with a search for lower electronic states, 2 runs (87 to 92 atoms): 126 to 860 s each on 16 vCPUs (AMD EPYC, Intel Xeon).", "optB88-vdW single point on a slab in our DFT code, with a search for lower electronic states, 2 runs (87 to 92 atoms): 36 to 135 s each on 16 vCPUs (AMD EPYC, Intel Xeon).", "RPBE single point on a slab in our DFT code, with a search for lower electronic states, 2 runs (87 to 92 atoms): 31 to 32 s each on 16 vCPUs (AMD EPYC).", "searches for saddles and their ends with a learned potential, and not DFT (92 atoms): 13 s on one shared H100.", "rev-vdW-DF2 force constants of an adsorbate by finite differences in our DFT code (92 atoms): 1,662 s on 16 vCPUs (Intel Xeon)."]}